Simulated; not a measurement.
{"formula": "Ba2ZnSnSe5", "space_group": "Cmc2_1", "property": "Mössbauer parameters", "of": {"nucleus": "119Sn"}, "method": {"name": "r²SCAN+rVV10", "program": "dft", "known_error": "In our tests its isomer shifts missed 27 measured ones by 0.12 mm/s on average, and its splittings were typically a quarter off, and too large for tin(II)."}, "notes": ["The parameters are for atoms at rest. Velocities are for the γ ray of 23.87 keV. The splitting has the sign of eQVzz, for the excited level's tabulated quadrupole moment Q of −132 mb (Stone, IAEA, INDC(NDS)-0833, 2021).", "The isomer shift is against CaSnO₃ or SnO₂, from the density at the nucleus by a straight line that is fitted to the measured shifts of 27 sites. How well it ranks similar crystals hasn't been tested.", "Spin–orbit coupling is left out, which can move the gradients at and beside Sn. In our tests it moved some heavy elements' by next to nothing, and Bi's in Bi₂Se₃ by over half."], "caution": "The crystal's structure or ground state is in some doubt; see the notes after the results.", "structure": {"cell": {"a": 4.193, "b": 18.871, "c": 12.931}, "sites": [["Ba", "4a", 0, 0.1116, 0], ["Ba", "4a", 0, 0.1261, 0.3857], ["Zn", "4a", 0, 0.4348, 0.2581], ["Sn", "4a", 0, 0.2134, 0.6723], ["Se", "4a", 0, 0.0699, 0.6553], ["Se", "4a", 0, 0.2823, 0.0326], ["Se", "4a", 0, 0.3029, 0.3182], ["Se", "4a", 0, 0.3516, 0.6908], ["Se", "4a", 0, 0.501, 0.4144]], "relaxed_in": "r²SCAN+rVV10", "starting_structure": "a calculated one from the Alexandria database"}, "values": {"sites": {"Sn": {"isomer_shift_mm_per_s": 1.49, "quadrupole_splitting_mm_per_s": 0.84, "Vzz_1e21_V_per_m2": -10.1, "asymmetry": 0.25, "Vzz_axis": "towards a neighbouring Se"}}}, "ground_state": {"method": "r²SCAN+rVV10", "program": "dft", "energy_above_hull_meV_per_atom": 52, "magnetic_order": "none"}, "notes_on_the_results": {"notes": ["By Löwdin's projections, Sn's valence shell holds 1.27 s and 2.02 p electrons, of which the p orbital along the axis of Vzz holds 0.70 electrons, and the two across it 0.66 each on average. These counts move charge from anions to cations, so they compare only between sites with like neighbours, and to about 0.03 electron. In our tests an imbalance of under 0.2 electron followed the gradient poorly. In a few test crystals an s electron was worth about +3.6 mm/s of shift, and a p electron −0.4.", "The remaining notes are on the crystal's structure and ground state.", "In r²SCAN+rVV10, a gap as narrow as this crystal's is often half the real one, or less."]}, "run_times": {"this_property": ["r²SCAN+rVV10 single point with electric field gradients (18 atoms, 80 k-points): 24 s on 16 vCPUs (AMD EPYC).", "r²SCAN+rVV10 single point (18 atoms, 80 k-points): 39 s on 16 vCPUs (AMD EPYC).", "Together these used 17 vCPU-minutes."]}}